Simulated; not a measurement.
{"fragment": "HI", "formula": "HI", "covered_by": "I*, 8 in the cell, or 5.9 a nm²", "face": "Mo₃Si(110)", "about": "Part of a network of reactions for the thermal atomic layer deposition of Mo3Si on itself. The slab was cut from the crystal at rev-vdW-DF2's lattice (a = 4.891 Å), and is 6.7 Å thick, with its lowest 44% of atoms held and Si outermost. In rev-vdW-DF2 it had the lowest surface energy of 15 endings of 5 low-index faces that aren't polar, each in its smallest cell, at chemical potentials midway between those of the film's equilibria with its two neighbouring solids. In rev-vdW-DF2's tests of this slab with Cl, CO and an adatom, a finer k-mesh than the energies' moved an energy of adsorption by up to 0.008 eV (0.5%), a wider cell (where the site was the same) by 0.005 eV (0.3%), and more held layers by 0.05 eV (3.1%), where the percentages are of those energies' mean size.", "method": "Plane-wave PAW DFT in our DFT code. rev-vdW-DF2 made the structures and vibrations, from starts that learned potentials proposed, and r²SCAN+rVV10, optB88-vdW and RPBE are single points on those structures. optB88-vdW is close kin to rev-vdW-DF2, so their agreement shows little. RPBE has no dispersion, so it binds large fragments too weakly, to the slab and to each other. A star marks what is adsorbed. Energies are electronic, with no zero-point energy unless they say so. PET-MAD ran with D3 dispersion. The slab is Mo48Si24, with its lowest 32 atoms held, in a cell of 1.35 nm² by 27.5 Å, with a dipole correction. Its k-mesh is 2×2 shifted for structures and 3×3 shifted for energies, which are extrapolated from a Gaussian smearing of 0.2 eV. Each energy had a search for lower electronic states. rev-vdW-DF2's also tested for a magnet, and the other methods have spin only where it found one. In a bond or a structure the slab's atoms are marked (s) and the layer's (l), and z is from the slab's highest atom under the layer alone. Atoms count as bonded within 1.22 times the sum of their covalent radii plus 0.1 Å, and hollows of different stacking aren't told apart. Wavenumbers are with the slab held still, so by the reduced mass the stretch of a bond to one of its atoms is too low, by up to about half where that atom is much the lighter. The layer is held still too, so the stretch of a heavy atom's bond to one of its light atoms can be several times too low. The layer's copies are spectators, and whatever the equation names is added to them. Every structure has that same count, which stay whole on the slab but are arranged anew, and its energy is taken against the layer alone, as its own search arranged it, which needn't be the lowest way. What is added can squeeze the spectators into the rest of a small cell, which can cost more than on a wide face at this coverage. Only a metal atom that is added, bare or in a complex, may bond to spectators, and not if one of its ligands is their like. Any other bond to one counts as another species, and so as another step. Whether such a layer would form, or last at a process's temperature, isn't tested here.", "the_layer_alone_in_rev-vdW-DF2": {"copies_by_their_bonds": {"I to 1 Mo and 1 Si": 8}}, "known_errors": ["Against 9 binding energies of H, O and small molecules on Ru, Rh and Ir, derived from measurements, the mean absolute error was 0.33 eV (29% of the mean size) in rev-vdW-DF2, 0.49 (43%) in r²SCAN+rVV10, 0.33 (29%) in optB88-vdW and 0.29 (25%) in RPBE. In rev-vdW-DF2, all of them were too strong. RPBE's error is mostly that of NH₃ and two alkanes, which it binds too weakly or not at all. In rev-vdW-DF2, 7 differences between them of over 0.2 eV (0.61 on average) were 25% off, and 100% had the right sign. So rev-vdW-DF2 missed our pass mark (0.2 eV and 25%, with differences under 50% off and 85% right in sign). Trends between faces are barely tested. No measured case had a halogen, a precursor or a large ligand, or was on Mo or a compound.", "That check is of clean faces. Among spectators only two values were checked, water's binding among O on Ru and CO's barrier to burning among O on Rh (with 0.44 of a layer, against the measured 0.5), and the mean absolute error was 0.18 eV (20% of the mean size) in rev-vdW-DF2, 0.33 (37%) in r²SCAN+rVV10, 0.18 (21%) in optB88-vdW and 0.27 (30%) in RPBE. These are too few for a pass.", "A lower arrangement may exist. A fragment that is no step's reactant has seldom had such a start.", "Of 161 random states and tops on covered faces, a search twice as long from another seed found one lower by over 0.1 eV for 29 (18%), by 1.12 eV at most, and only a higher one for 25. It found one for 1 of the 2 that had none.", "In 14 random cases with no spin in the narrower cells, VASP's r²SCAN+rVV10 gave the saddles' heights over their two ends within 0.008 eV of this program's on average (1.0% of their mean size), and 0.04 eV at worst."], "search": "The learned potential PET-MAD relaxed 64 starts, and then 32 changes to the lowest. Some were set aside, as a spectator rose out of contact with the slab (10 starts); it bonded to a spectator (10 starts); it broke up (8 starts). Another learned potential relaxed the lowest again. DFT relaxed 5 of the proposed structures.", "reaction": "HI(g) → HI*", "its_energy_eV": {"covered": {"rev-vdW-DF2": -0.21, "r²SCAN+rVV10": -0.23, "optB88-vdW": -0.27, "RPBE": 0.07, "range": "0.34 eV, 174% of their mean size (0.06 eV without RPBE)", "signs": "differ, but only by RPBE's"}, "clean": {"rev-vdW-DF2": -0.54, "r²SCAN+rVV10": -0.56, "optB88-vdW": -0.55, "RPBE": -0.03}}, "rise_from_the_clean_face_eV": {"rev-vdW-DF2": 0.33, "r²SCAN+rVV10": 0.33, "optB88-vdW": 0.28, "RPBE": 0.1, "range": "0.23 eV, 88% of their mean size (0.05 eV without RPBE)", "signs": "agree"}, "in_rev-vdW-DF2": {"bonded": "it lies clear of the slab", "bonded_on_the_clean_face": "I to 1 Mo", "bonds_to_the_slab_Å": "none, and the nearest contact is 4.50 Å", "own_bonds_Å": {"I1–H2": 1.64}, "bader_charge_e": -0.03, "bader_charges_e": {"I1": 0.01, "H2": -0.04}, "work_function_eV": {"the_layer_alone": 4.83, "with_it": 4.97}, "wavenumbers_cm-1": "15 18 30 220 244 2047", "to_the_nearest_spectators_Å": ["H2–I(l) 2.76", "I1–I(l) 4.10", "I1–I(l) 4.23"], "structure_Å": "I1 0.00 0.00 5.45; H2 -0.51 -0.89 4.17; I(l) -1.56 -2.48 2.17; I(l) -1.68 1.71 2.13; I(l) 2.36 -1.16 2.13"}, "notes": ["HI* is bound differently on the clean face (I to 1 Mo), so the two faces' values are of unlike states."], "doubts": ["Some of these results are doubtful; see the notes after them."], "notes_on_the_results": {"doubts": ["In rev-vdW-DF2 1 of 4 starts of HI* on the clean face didn't stay as they were. The lowest of those became H* + I*, 0.94 eV below the given state, which may be short-lived."]}, "run_times": ["a search for a fragment's layers with the learned potential PET-MAD (84 atoms): 1,198 s on 16 vCPUs (AMD EPYC).", "anneals by molecular dynamics, and relaxations with a learned potential, and not DFT (80 atoms): 90 s on one shared H100.", "relaxations with a learned potential, and not DFT, 2 runs (80 to 82 atoms): 1 s each on one shared H100.", "rev-vdW-DF2 relaxation of a slab in our DFT code, 8 runs (80 to 82 atoms): 91 to 224 s each on 16 vCPUs (AMD EPYC, Intel Xeon).", "rev-vdW-DF2 single point on a slab in our DFT code, with a search for lower electronic states, 4 runs (80 to 82 atoms): 63 to 1,001 s each on 16 vCPUs (AMD EPYC, Intel Xeon).", "a search for a fragment's poses with the learned potential PET-MAD (74 atoms): 96 s on 16 vCPUs (AMD EPYC).", "a search for a fragment's poses among spectators with the learned potential PET-MAD (82 atoms): 235 s on 16 vCPUs (AMD EPYC).", "r²SCAN+rVV10 single point on a slab in our DFT code, with a search for lower electronic states, 2 runs (80 to 82 atoms): 175 to 249 s each on 16 vCPUs (AMD EPYC).", "optB88-vdW single point on a slab in our DFT code, with a search for lower electronic states, 2 runs (80 to 82 atoms): 54 to 75 s each on 16 vCPUs (AMD EPYC).", "RPBE single point on a slab in our DFT code, with a search for lower electronic states, 2 runs (80 to 82 atoms): 48 to 60 s each on 16 vCPUs (AMD EPYC).", "rev-vdW-DF2 force constants of an adsorbate by finite differences in our DFT code (82 atoms): 234 s on 16 vCPUs (AMD EPYC)."]}